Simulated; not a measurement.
{"formula": "Ga2SiS", "space_group": "I-42d", "property": "point defect", "of": {"defect": "S on Ga's site"}, "method": {"name": "HSE06 supercell at one k-point, with the atoms held where r²SCAN left them after a search in PBEsol, and corrected for its size", "program": "VASP 6.6.1, with our DFT code for the band gap and the permittivities, and pydefect 0.10.1 for the correction", "known_error": "This sort of defect wasn't checked systematically, but donors' levels deeper than 0.1 eV were 0.3 eV from measured ones on average, and anion vacancies' 0.5 eV; it binds localised holes less deeply than our study in r²SCAN, by up to 2 eV in the widest gaps."}, "notes": ["Charges from +3 to −1 were calculated, in a supercell of 48 atoms whose images lie 10.4 Å apart. There, at one mean-value k-point, away from Γ, VASP relaxed 19 defect structures with PBEsol, and then, with r²SCAN, the best at each charge that the defect held. A relaxation stops, often at its first step in the second functional, once it is predicted to gain under 4 meV more in the first or 8 meV in the second, and that gain is counted. One that runs out of steps may have up to 50 meV left. The size correction (after Kumagai and Oba) uses a static permittivity of 13.5 to 14.8 by axis.", "VASP then ran HSE06 on six of the defect's structures and on the perfect cell, with the atoms held. Those are the states that were stable in r²SCAN or might become so, and the hybrid hasn't tested any other charge. The valence-band top is the perfect cell's highest level, moved by r²SCAN's step from its k-point to the true top, and the gap of 2.1 eV is HSE06's by our DFT code.", "Only the nearest neighbours are listed, so longer bonds may be left out.", "The remaining notes are on the crystal's structure and ground state.", "The gap in r²SCAN is typically 20 to 30% too narrow, by our tests."], "caution": "Some of these results are doubtful; see the notes after them.", "values": {"host_band_gap_eV": 2.12, "stable_charges": [1, 0, -1], "transition_levels": [{"charges": "+1/0", "above_valence_band_eV": 0.18, "below_conduction_band_eV": 1.93}, {"charges": "0/-1", "above_valence_band_eV": 0.53, "below_conduction_band_eV": 1.59}]}, "structure": {"cell": {"a": 5.536, "c": 11.236}, "sites": [["Ga", "8d", 0.2392, 0.25, 0.125], ["Si", "4a", 0, 0, 0], ["S", "4b", 0, 0, 0.5]], "relaxed_in": "r²SCAN", "starting_structure": "a calculated one from the Alexandria database"}, "ground_state": {"method": "r²SCAN", "program": "our DFT code", "energy_above_hull_meV_per_atom": 51, "magnetic_order": "none"}, "notes_on_the_results": {"notes": ["As the Fermi level rises through the gap, the defect's charge goes from +1 to 0, then −1. (+1/0) lies 0.18 eV above the valence-band top and 1.93 eV below the conduction-band bottom. (0/−1) lies 0.53 eV above the valence-band top and 1.59 eV below the conduction-band bottom.", "Counting from the valence-band top, the study from r²SCAN's energies, in the same gap, has (+1/0) unsettled at 0.26 eV; (0/−1) at 0.57 eV. That study's energy at a charge of 0 isn't plain r²SCAN's, whose self-interaction tends to spread a carrier. The trapped hole's energy is taken from its orbital, as calculated in the same structure without that carrier. Not all of that study's levels are settled.", "At a charge of +1, it has 2 Si at 2.15 Å, where Ga had 2 Si at 2.38 Å and 2 S at 2.44 Å (of which 2 S are now 2.93 to 3.39 Å away), and lies 1.0 Å off the site. At a charge of 0, with one unpaired electron and 40% of the atoms' spin on one S and one Ga, it has 2 Si at 2.15 Å, where Ga had 2 Si at 2.38 Å and 2 S at 2.44 Å (of which 2 S are now 3.03 to 3.10 Å away), and lies 0.6 Å off the site. At a charge of −1, it has 2 Si at 2.15 Å, where Ga had 2 Si at 2.38 Å and 2 S at 2.44 Å (of which 2 S are now 3.05 to 3.16 Å away), and lies 0.5 Å off the site.", "With self-interaction taken out, the study in r²SCAN traps a hole 0.57 eV from the valence-band top, at a charge of 0. Methods can differ by half an eV or more on such a carrier, even on one structure."]}, "run_times": {"this_property": ["Our DFT code, r²SCAN single point (8 atoms, 75 k-points): 6 s on 4 vCPUs (AMD EPYC).", "Our DFT code, HSE06 single point with band energies (8 atoms, 75 k-points, bands at 2 k-points): 42 s on 16 vCPUs (AMD EPYC).", "Our DFT code, r²SCAN single point with band energies (8 atoms, 147 k-points, bands at 4 k-points): 6 s on 4 vCPUs (Intel Xeon 6975P-C).", "Our DFT code, r²SCAN DFPT Γ-point phonons, permittivity and Born charges with their ground state (8 atoms, 5×5×5 k-mesh, 9×9×9 k-mesh for the density and further k-points of its own for the field's response): 46 s on 16 vCPUs (AMD EPYC).", "pydefect, finite-size charge corrections, 31 runs: 2 to 3 s each on 4 vCPUs, summing to 71 s.", "Its runs, timed or not, include those on the perfect crystal, and the semilocal search for the defect's structures."]}}